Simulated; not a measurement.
{"formula": "CaAg2In5", "space_group": "Immm", "property": "optical response and colour of a metal", "method": {"name": "r²SCAN", "program": "dft", "known_error": "In our tests on 21 metals, its reflectance near 633 nm missed the measured one by 4 percentage points in the median, but by 19 to 28 in copper, TiN and AuAl₂, and in an earlier test by 38 in VN."}, "notes": ["The spectrum is that of independent particles, without local fields or spin–orbit coupling. The free electrons' damping isn't calculated, but taken as 0.1 eV. The transitions between bands are smeared by 0.1 eV, and their lifetimes, which would smooth peaks and dips, are left out.", "A reflectance is a flat surface's at normal incidence, and the colour is that of its mirror reflection in daylight. They and ε are means over polarisations. The film is free-standing and has that mean ε, and the sunlight is AM1.5G. The sphere is far smaller than the wavelength, and a value for a range is a mean over photon energy. The dip is the lowest clear local minimum from 390 to 750 nm, and its place is only rough.", "r²SCAN puts the filled d bands of Ag too high, so any transitions from them begin too low, in a true metal by some tenths of an eV.", "The lowest plasmon is taken as the first energy at which ε₁ rises through zero with an ε₂ under 2, or under 5 if that zero is sharp. The strongest peak of energy loss can lie far higher. Over 8 eV ε₁ often grazes zero, so the plasmon can be many eV wide, and another zero could have counted. Its energy hasn't been tested against measurement."], "structure": {"cell": {"a": 4.356, "b": 8.249, "c": 10.884}, "sites": [["Ca", "2a", 0, 0, 0], ["Ag", "4j", 0.5, 0, 0.2364], ["In", "2d", 0.5, 0, 0.5], ["In", "8l", 0, 0.1921, 0.355]], "relaxed_in": "r²SCAN", "starting_structure": "a calculated one from the Alexandria database"}, "values": {"unscreened_plasma_energy_of_free_electrons_eV": 5.18, "least_unscreened_plasma_energy_over_polarisations_eV": 4.6, "polarisation_of_plasmon_and_onset": "along a", "lowest_plasmon_eV": 10.51, "interband_onset_eV": null, "reflectance_percent": {"450 nm": 72, "550 nm": 75, "633 nm": 77, "650 nm": 77}, "permittivity_at_633_nm": {"ε1": -23, "ε2": 24}, "dip_in_reflectance": {"wavelength_nm": 420, "reflectance_percent": 70}, "interband_ε2": {"0.5 eV": 46, "0.75 eV": 56, "1 eV": 74, "1.25 eV": 65, "1.5 eV": 46, "2 eV": 23, "3 eV": 11, "5 eV": 2.4}, "plasmonic_quality_−ε1/ε2_at_633_nm": 0.94, "colour_CIELAB": {"L*": 89, "a*": 1, "b*": 3, "C*": 3}, "sunlight_absorbed_by_an_opaque_piece_percent": 26, "daylight_through_a_10_nm_film_percent": 18, "width_of_hyperbolic_range_eV": 0.0, "absorption_of_a_small_sphere_in_water_um2_per_um3": {"400 to 700 nm": 11, "700 to 1350 nm": 2.3}, "mean_interband_ε2_from_800_to_2500_nm": 60}, "ground_state": {"method": "r²SCAN", "program": "dft", "energy_above_hull_meV_per_atom": 59, "magnetic_order": "none"}, "notes_on_the_results": {"notes": ["The free electrons' plasma energy is 5.18 eV (5.9 along a, 4.6 along b and 5.0 along c). The plasmon is given for light polarised along a, where the crystal conducts best. That polarisation's ε₁ first rises through zero at 0.84 eV, but with an ε₂ of 58 that is too damped to count as a plasmon. The lowest zero that is sharp, or has little loss, is the plasmon at 10.51 eV.", "Up to 8 eV, the mean ε₂ of the transitions between bands has a local peak of 74 at 1.0 eV. For light polarised along a, the ε₂ of the transitions between bands is already over 1 at 0.3 eV, the lowest energy that is looked at, so no onset is given. A clear window, in which it stays under 1 just above the plasmon, is looked for only where the plasmon lies under 5 eV.", "At 633 nm, depending on the polarisation, it reflects 77% along a, 75% along b and 78% along c, a contrast of 3 points.", "The absorption of a small sphere of it in water has no strong, clear peak between 0.5 and 5 eV, but rises to 188 μm² per μm³ by 5 eV. The sphere's plasmon needs ε₁ near −3.5 and a small ε₂.", "From 0.85 eV to 1.16 eV, ε₁ is negative for one polarisation and positive for another, and that is the widest of several such stretches. But to count as hyperbolic it has to be larger in size than ε₂ in both, and no such range is 0.05 eV wide. Within that stretch it comes nearest at 1.07 eV, where ε is −7.8 + 58i along a, 12 + 76i along b and −15 + 96i along c."]}, "run_times": {"this_property": ["r²SCAN single point with independent-particle optics (8 atoms, 288 k-points, 72-point k-mesh for the optics, 118 bands, k·p interpolation between the k-points): 72 s on 4 vCPUs (AMD EPYC)."]}}